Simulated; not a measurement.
{"formula": "KAuC2", "space_group": "P4/mmm", "property": "spin–orbit splittings at the band edges", "method": {"name": "r²SCAN with spin–orbit coupling", "program": "dft", "known_error": "In our tests on 11 semiconductors with no atom heavier than tellurium, r²SCAN's split-off energies were typically 5% under the measured ones (in Carrier and Wei, arXiv:cond-mat/0403409), while its gaps are usually too narrow, and its spin splittings have had only one test against measurement (Sakano et al., arXiv:1205.3005)."}, "notes": ["The bands, and so the gap, were made self-consistent with spin–orbit coupling, with no atom moved.", "The crystal has an inversion, which with time reversal keeps every level twofold, so no band's spins are split.", "The remaining notes are on the crystal's structure and ground state.", "In an intermetallic compound, boride, carbide or silicide of a transition metal, the gap in r²SCAN can be too wide as well as too narrow.", "With spin–orbit coupling a gap in r²SCAN is usually too narrow, so it needn't be nearer the real one than the gap without."], "structure": {"cell": {"a": 4.251, "c": 5.193}, "sites": [["K", "1a", 0, 0, 0], ["Au", "1d", 0.5, 0.5, 0.5], ["C", "2h", 0.5, 0.5, 0.1193]], "relaxed_in": "r²SCAN", "starting_structure": "a calculated one from the Materials Project"}, "values": {"r²SCAN_gap_without_the_coupling_eV": 2.04, "r²SCAN_gap_with_the_coupling_eV": 1.81, "valence_top_at": "Z", "conduction_bottom_at": "R", "valence_spin_splitting_meV": 0, "valence_spin_splitting_coefficient_α_eV_Å": 0, "conduction_spin_splitting_meV": 0, "conduction_spin_splitting_coefficient_α_eV_Å": 0}, "ground_state": {"method": "r²SCAN", "program": "dft", "energy_above_hull_meV_per_atom": 310, "magnetic_order": "none"}, "notes_on_the_results": {"notes": ["Without the coupling, neither edge is a threefold level that lies clear of the other bands, so no split-off energy is given."]}, "run_times": {"this_property": ["r²SCAN+SOC single point with band energies (4 atoms, 96 k-points, with a search for the band edges over many further k-points): 7 s on 16 vCPUs (AMD EPYC)."]}}